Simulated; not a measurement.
{"material": "amorphous B₀.₆Ta₀.₄O₁.₉ on monolayer MoSe₂", "family": "amorphous insulators on monolayer channels", "design": {"channel": "MoSe2", "host": "B", "guest": "Ta", "share": 0.4, "nitrogen": 0}, "what": "one periodic stack of amorphous B₀.₆Ta₀.₄O₁.₉ and monolayer MoSe₂, with two interfaces", "formula": "Mo12Ta18B28H8O91Se24", "method": "A stack is periodic, with one perfect trigonal prismatic sheet of 12 formula units between the two faces of a film of the insulator. The film was melted and quenched alone by the learned potential PET-MAD, with every mass set to 25 u, and four hydrogens on each face, which extra anions balance (two H₂O in an oxide). Restraints kept it within 21 Å, the anions apart, and each hydrogen on an anion near its face. That potential, with D3's dispersion, laid the sheet on the film and set the stack's height. Then r²SCAN+rVV10 relaxed its atoms for up to about eight steps at Γ, and r²SCAN at one other k-point lined up the sheet and the film's middle by the potentials at their atoms. The insulator's edges are medians over 6 cells of the glass alone, which PET-MAD quenched and r²SCAN relaxed. They are from PBE0 with 1/ε∞ of exact exchange, in one snapshot of PET-MAD's zero-point and 300 K vibrations. The sheet is cut from the 2H crystal, as r²SCAN+rVV10 relaxes that. Its edges are the free sheet's in HSE06, each moved as spin–orbit coupling moves r²SCAN's. The code is our DFT code, but for the crystal, the spin–orbit shifts and the glass's ε∞, which are VASP's.", "check_against_measurements": {"summary": "This method failed its check, against 20 barriers for holes by photoemission on MoS₂ and WS₂ of one or more layers. A change of insulator was 1.31 eV off (root mean square), where 0.5 was allowed and predicting no change gives 1.28. The values were 1.0 eV off, and the worst, one each of TiO₂ and ZnO, 2.5 eV. Three changes of channel on silica were 0.95 eV off, against 0.57. Six conduction edges by internal photoemission were from 0.4 eV too low to 1.4 eV too high. These figures are from before hydrogen was tethered to the anions in the melt. The channel's gap, which the barrier for electrons subtracts, is unchecked, as are the density, the permittivity and the bonds.", "properties": {}}, "caveats": ["The barriers rest on the dipoles of the film's faces, which the potential and the assumed amount of hydrogen set, and the standard errors leave that out. The potential feels no long-range field, and nothing keeps a film unpolarised. So a stack's barriers are for the film's middle, between faces whose own can differ by 2 eV. An insulator that is grown on a sheet may meet it quite differently, and its screening of the sheet's gap isn't included.", "A stack has a gap if r²SCAN gives it over 0.3 eV at its one k-point. The others are averaged in, and the mean is unsound if they are the majority.", "By our own rule, a cell is partly crystallised if its cations' strongest Bragg peak is over half a perfect crystal's. Glassy ones have 0.15 to 0.4 of it, and some lie between.", "The hybrid's gaps of these glasses can miss those of real films by about 2 eV either way. Silica's is 9.9 eV against a measured 8.9 (Afanas'ev and Stesmans, 2000).", "The quick quench leaves defects in some films, such as molecules of water, or silicon with under four anions."], "this_stack": {"electron_barrier_ev": 0.779, "hole_barrier_ev": 4.192, "r2scan_gap_at_one_k_point_ev": 0.965}, "mean_of_all_stacks": {"electron_barrier_ev": 1.151, "hole_barrier_ev": 3.82, "percent_with_a_gap": 100.0}, "partly_crystallised": false, "strongest_bragg_peak_of_the_cations": 0.203, "closest_pair_across_without_hydrogen": {"atoms": "Se–O", "angstrom": 3.09}, "hydrogens_on_no_anion": 0, "quench_ps": 14.1, "structure_from_learned_potential": {"lattice_angstrom": [[11.46, 0.0, 0.0], [-5.73, 9.924, 0.0], [0.0, 0.0, 27.368]], "sites_fractional": [["Mo", 0.1766, 0.6759, 0.0652], ["Se", 0.8443, 0.3424, 0.005], ["Se", 0.8428, 0.343, 0.1261], ["Mo", 0.3445, 0.0093, 0.0654], ["Se", 0.0105, 0.6759, 0.0044], ["Se", 0.01, 0.6757, 0.1257], ["Mo", 0.1785, 0.1764, 0.0661], ["Se", 0.8444, 0.8433, 0.0049], ["Se", 0.8439, 0.8421, 0.1256], ["Mo", 0.3442, 0.5084, 0.0656], ["Se", 0.0121, 0.1777, 0.0065], ["Se", 0.0109, 0.1765, 0.1264], ["Mo", 0.5107, 0.842, 0.0656], ["Se", 0.1768, 0.5084, 0.0051], ["Se", 0.1775, 0.5101, 0.1256], ["Mo", 0.5115, 0.3423, 0.0649], ["Se", 0.1774, 0.0097, 0.0051], ["Se", 0.1771, 0.0083, 0.1259], ["Mo", 0.6778, 0.6759, 0.0654], ["Se", 0.3437, 0.3421, 0.0047], ["Se", 0.3462, 0.3422, 0.1254], ["Mo", 0.8443, 0.0093, 0.0657], ["Se", 0.5106, 0.6755, 0.0051], ["Se", 0.5105, 0.6747, 0.126], ["Mo", 0.6776, 0.1762, 0.0654], ["Se", 0.3445, 0.8424, 0.0049], ["Se", 0.3435, 0.8422, 0.1257], ["Mo", 0.8441, 0.5092, 0.0652], ["Se", 0.5111, 0.1753, 0.0046], ["Se", 0.5112, 0.1765, 0.1257], ["Mo", 0.0102, 0.8419, 0.0653], ["Se", 0.678, 0.5098, 0.0046], ["Se", 0.6773, 0.5089, 0.1256], ["Mo", 0.01, 0.3432, 0.0661], ["Se", 0.6775, 0.0085, 0.0053], ["Se", 0.6772, 0.0094, 0.1261], ["B", 0.5971, 0.5052, 0.8178], ["Ta", 0.5939, 1.0, 0.6583], ["B", 0.9339, 0.103, 0.2645], ["O", 0.4288, 0.1274, 0.3881], ["B", 0.7577, 0.8978, 0.4634], ["Ta", 0.0006, 0.495, 0.3938], ["Ta", 0.3844, 0.3867, 0.5074], ["O", 0.0296, 0.2387, 0.2585], ["O", 0.5512, 0.4482, 0.4769], ["O", 0.2965, 0.8974, 0.3672], ["O", 0.848, 0.0676, 0.8006], ["O", 0.9571, 0.0047, 0.2468], ["Ta", 0.1036, 0.4184, 0.6133], ["B", 0.9018, 0.1653, 0.8824], ["Ta", 0.2077, 0.7747, 0.8075], ["O", 0.4134, 0.1366, 0.5545], ["O", 0.9874, 0.2779, 0.8534], ["O", 0.5063, 0.5411, 0.8053], ["O", 0.3592, 0.0596, 0.3054], ["Ta", 0.5412, 0.7902, 0.3856], ["O", 0.63, 0.9163, 0.3339], ["B", 0.2586, 0.4854, 0.2372], ["O", 0.732, 0.5829, 0.8026], ["O", 0.7505, 0.4142, 0.5121], ["O", 0.0165, 0.647, 0.8227], ["O", 0.0999, 0.4487, 0.4393], ["O", 0.4993, 0.065, 0.6216], ["O", 0.3054, 0.8883, 0.8539], ["O", 0.7865, 0.3764, 0.834], ["O", 0.7742, 0.1436, 0.8917], ["O", 0.9418, 0.8195, 0.5526], ["B", 0.2223, 0.5212, 0.462], ["B", 0.6725, 0.2812, 0.5173], ["O", 0.4679, 0.5291, 0.5541], ["O", 0.2053, 0.6932, 0.6999], ["B", 0.1847, 0.8046, 0.7034], ["O", 0.1945, 0.0358, 0.5905], ["O", 0.8615, 0.374, 0.2521], ["O", 0.8366, 0.4523, 0.4202], ["O", 0.2274, 0.4743, 0.6677], ["Ta", 0.8543, 0.5218, 0.7925], ["O", 0.1406, 0.8464, 0.6671], ["O", 0.5557, 0.764, 0.5536], ["O", 0.9718, 0.338, 0.352], ["O", 0.5392, 0.2746, 0.2779], ["Ta", 0.0026, 0.4217, 0.29], ["B", 0.648, 0.0759, 0.8751], ["O", 0.6585, 0.1321, 0.7822], ["O", 0.1936, 0.5994, 0.5908], ["O", 0.6809, 0.5511, 0.3947], ["O", 0.7022, 0.672, 0.5468], ["O", 0.7659, 0.0587, 0.6334], ["B", 0.3619, 0.026, 0.3529], ["Ta", 0.0588, 0.8544, 0.6024], ["O", 0.6873, 0.3396, 0.7525], ["O", 0.475, 0.2351, 0.7016], ["O", 0.7544, 0.8435, 0.2865], ["O", 0.5491, 0.6372, 0.3606], ["O", 0.8865, 0.7722, 0.2424], ["O", 0.6469, 0.2171, 0.5627], ["B", 0.5192, 0.1389, 0.5795], ["O", 0.2937, 0.6821, 0.791], ["O", 0.1567, 0.2181, 0.7955], ["O", 0.1803, 0.525, 0.255], ["B", 0.5924, 0.5471, 0.3602], ["O", 0.9196, 0.5606, 0.7261], ["O", 0.7235, 0.4976, 0.2734], ["O", 0.29, 0.4515, 0.4729], ["O", 0.777, 0.9633, 0.7157], ["O", 0.6617, 0.7955, 0.4361], ["O", 0.0172, 0.566, 0.326], ["O", 0.8727, 0.2776, 0.7462], ["O", 0.5378, 0.9329, 0.7231], ["O", 0.2777, 0.6534, 0.4727], ["O", 0.6691, 0.1943, 0.6956], ["O", 0.82, 0.0755, 0.2889], ["Ta", 0.298, 0.7916, 0.424], ["B", 0.384, 0.1827, 0.7383], ["O", 0.1525, 0.7758, 0.5718], ["O", 0.2546, 0.1548, 0.7285], ["O", 0.5399, 0.4465, 0.3257], ["O", 0.3205, 0.4325, 0.2203], ["B", 0.4753, 0.7934, 0.5801], ["O", 0.569, 0.1366, 0.8751], ["Ta", 0.864, 0.512, 0.6607], ["Ta", 0.6773, 0.9563, 0.7702], ["B", 0.5188, 0.6452, 0.7764], ["O", 0.8747, 0.2309, 0.5037], ["B", 0.1576, 0.1697, 0.7499], ["O", 0.4229, 0.1614, 0.7839], ["O", 0.2101, 0.8662, 0.7498], ["B", 0.6008, 0.4064, 0.2925], ["O", 0.9611, 0.9432, 0.6423], ["B", 0.7325, 0.9442, 0.3033], ["O", 0.1054, 0.6755, 0.4129], ["O", 0.9427, 0.0861, 0.9029], ["B", 0.0081, 0.2673, 0.5154], ["O", 0.3719, 0.8063, 0.5615], ["Ta", 0.4157, 0.1166, 0.4562], ["O", 0.2995, 0.2602, 0.5609], ["O", 0.1269, 0.4301, 0.7627], ["O", 0.7949, 0.0299, 0.4508], ["O", 0.5579, 0.385, 0.84], ["Ta", 0.7362, 0.5206, 0.4571], ["B", 0.888, 0.1327, 0.4768], ["Ta", 0.2574, 0.5729, 0.7265], ["Ta", 0.5868, 0.2411, 0.8197], ["O", 0.5918, 0.9495, 0.8523], ["O", 0.8204, 0.8822, 0.5019], ["Ta", 0.9993, 0.2469, 0.7866], ["O", 0.0398, 0.1472, 0.7253], ["B", 0.2393, 0.7285, 0.5741], ["O", 0.6785, 0.4, 0.6664], ["O", 0.3512, 0.6895, 0.379], ["B", 0.7342, 0.2293, 0.7437], ["Ta", 0.9228, 0.0659, 0.6651], ["B", 0.4142, 0.1659, 0.2739], ["O", 0.2025, 0.1543, 0.8873], ["O", 0.9041, 0.6627, 0.6293], ["O", 0.8424, 0.689, 0.4804], ["O", 0.3403, 0.1537, 0.2326], ["O", 0.9475, 0.422, 0.6328], ["O", 0.3024, 0.9348, 0.4681], ["O", 0.5953, 0.2029, 0.4781], ["O", 0.4374, 0.6122, 0.7364], ["O", 0.0334, 0.2309, 0.6337], ["B", 0.6144, 0.2891, 0.6998], ["B", 0.824, 0.7693, 0.5213], ["B", 0.2987, 0.1434, 0.5699], ["O", 0.3328, 0.2143, 0.4699], ["O", 0.0239, 0.1745, 0.4879], ["O", 0.6091, 0.7746, 0.7884], ["B", 0.5799, 0.6573, 0.5519], ["O", 0.5067, 0.8289, 0.6292], ["O", 0.496, 0.8983, 0.427], ["O", 0.093, 0.3602, 0.5475], ["B", 0.8648, 0.87, 0.2585], ["H", 0.2563, 0.0696, 0.2333], ["H", 0.8242, 0.6816, 0.2549], ["H", 0.7691, 0.4515, 0.2594], ["H", 0.1117, 0.2533, 0.2426], ["H", 0.4935, 0.9112, 0.8519], ["H", 0.2125, 0.1857, 0.8537], ["H", 0.2284, 0.0863, 0.8873], ["H", 0.0375, 0.1112, 0.8971]]}, "structure_after_r2scan": {"lattice_angstrom": [[11.46, 0.0, 0.0], [-5.73, 9.924, 0.0], [0.0, 0.0, 27.368]], "sites_fractional": [["Mo", 0.2196, 0.6869, 0.0728], ["Se", 0.8865, 0.3528, 0.0122], ["Se", 0.886, 0.3535, 0.1337], ["Mo", 0.3868, 0.0198, 0.0729], ["Se", 0.0529, 0.6864, 0.012], ["Se", 0.0527, 0.6864, 0.1337], ["Mo", 0.221, 0.1871, 0.0733], ["Se", 0.8863, 0.854, 0.0121], ["Se", 0.8863, 0.8531, 0.1337], ["Mo", 0.387, 0.5197, 0.073], ["Se", 0.0545, 0.1874, 0.0131], ["Se", 0.0539, 0.1871, 0.1342], ["Mo", 0.5531, 0.853, 0.0729], ["Se", 0.2196, 0.5196, 0.0124], ["Se", 0.2203, 0.5205, 0.1334], ["Mo", 0.5529, 0.3531, 0.0729], ["Se", 0.2199, 0.0202, 0.0123], ["Se", 0.2194, 0.0187, 0.1334], ["Mo", 0.7198, 0.6869, 0.0728], ["Se", 0.3866, 0.3531, 0.0121], ["Se", 0.3874, 0.3536, 0.1339], ["Mo", 0.8868, 0.0202, 0.0732], ["Se", 0.5531, 0.6865, 0.0121], ["Se", 0.5534, 0.6866, 0.1337], ["Mo", 0.7198, 0.1867, 0.0731], ["Se", 0.3867, 0.8533, 0.0121], ["Se", 0.3864, 0.8531, 0.1336], ["Mo", 0.8864, 0.5198, 0.0728], ["Se", 0.5534, 0.1866, 0.0123], ["Se", 0.5528, 0.1866, 0.1339], ["Mo", 0.0525, 0.8528, 0.0728], ["Se", 0.7196, 0.5199, 0.0122], ["Se", 0.7198, 0.52, 0.1337], ["Mo", 0.053, 0.3535, 0.0732], ["Se", 0.72, 0.0199, 0.0124], ["Se", 0.7197, 0.0198, 0.1339], ["B", 0.5904, 0.519, 0.8141], ["Ta", 0.5946, 0.0014, 0.6592], ["B", 0.9512, 0.0743, 0.2755], ["O", 0.3963, 0.1314, 0.3831], ["B", 0.7451, 0.8867, 0.4557], ["Ta", 0.9964, 0.489, 0.3936], ["Ta", 0.3763, 0.3874, 0.5102], ["O", 0.0456, 0.2104, 0.2714], ["O", 0.5382, 0.4442, 0.4772], ["O", 0.2921, 0.9, 0.3634], ["O", 0.8293, 0.0659, 0.7928], ["O", 0.9843, 0.9796, 0.2624], ["Ta", 0.0844, 0.4193, 0.6054], ["B", 0.8834, 0.1705, 0.8802], ["Ta", 0.2033, 0.766, 0.8026], ["O", 0.4079, 0.1458, 0.5585], ["O", 0.9658, 0.2759, 0.8476], ["O", 0.5017, 0.551, 0.7951], ["O", 0.342, 0.0577, 0.3004], ["Ta", 0.5235, 0.7673, 0.3804], ["O", 0.6203, 0.8802, 0.3274], ["B", 0.3058, 0.4994, 0.2448], ["O", 0.7287, 0.596, 0.8033], ["O", 0.7353, 0.4045, 0.5085], ["O", 0.0143, 0.642, 0.8184], ["O", 0.0926, 0.4519, 0.4441], ["O", 0.5051, 0.0741, 0.6216], ["O", 0.3183, 0.8802, 0.8464], ["O", 0.7689, 0.3874, 0.8386], ["O", 0.7523, 0.1418, 0.886], ["O", 0.9331, 0.822, 0.5482], ["B", 0.2155, 0.5282, 0.4659], ["B", 0.6568, 0.2702, 0.5109], ["O", 0.4633, 0.528, 0.5575], ["O", 0.1867, 0.6861, 0.6931], ["B", 0.1686, 0.7983, 0.6996], ["O", 0.1828, 0.0365, 0.5901], ["O", 0.8737, 0.3424, 0.2571], ["O", 0.8313, 0.454, 0.4174], ["O", 0.2194, 0.4775, 0.6569], ["Ta", 0.8416, 0.5237, 0.7927], ["O", 0.1193, 0.8429, 0.6656], ["O", 0.5423, 0.761, 0.5549], ["O", 0.9703, 0.3227, 0.3592], ["O", 0.5208, 0.2651, 0.2689], ["Ta", 0.0144, 0.3927, 0.2946], ["B", 0.6268, 0.0789, 0.8694], ["O", 0.6432, 0.145, 0.7813], ["O", 0.1774, 0.5959, 0.5805], ["O", 0.6588, 0.5319, 0.3924], ["O", 0.6941, 0.6754, 0.5448], ["O", 0.7539, 0.0585, 0.621], ["B", 0.344, 0.0272, 0.348], ["Ta", 0.0439, 0.8554, 0.6002], ["O", 0.6825, 0.3546, 0.7564], ["O", 0.455, 0.2253, 0.6942], ["O", 0.7687, 0.8136, 0.2934], ["O", 0.508, 0.5983, 0.362], ["O", 0.9179, 0.748, 0.2584], ["O", 0.635, 0.2003, 0.5547], ["B", 0.5143, 0.138, 0.5779], ["O", 0.281, 0.6695, 0.7825], ["O", 0.1331, 0.2062, 0.7909], ["O", 0.1925, 0.481, 0.2616], ["B", 0.5687, 0.523, 0.3577], ["O", 0.8961, 0.5665, 0.7232], ["O", 0.7303, 0.4672, 0.2804], ["O", 0.2786, 0.4562, 0.4807], ["O", 0.7446, 0.0048, 0.7065], ["O", 0.6504, 0.7793, 0.4298], ["O", 0.0308, 0.5475, 0.3255], ["O", 0.8604, 0.296, 0.7474], ["O", 0.5102, 0.9359, 0.7234], ["O", 0.2758, 0.6625, 0.4721], ["O", 0.6587, 0.2032, 0.6946], ["O", 0.8293, 0.0444, 0.2941], ["Ta", 0.2905, 0.7897, 0.4183], ["B", 0.3679, 0.1853, 0.7332], ["O", 0.1416, 0.7787, 0.571], ["O", 0.2379, 0.1555, 0.7228], ["O", 0.5319, 0.435, 0.3196], ["O", 0.4109, 0.5127, 0.2279], ["B", 0.4661, 0.7948, 0.5818], ["O", 0.5485, 0.14, 0.8713], ["Ta", 0.8453, 0.5127, 0.6586], ["Ta", 0.648, 0.9666, 0.7703], ["B", 0.5107, 0.6526, 0.7662], ["O", 0.8426, 0.2279, 0.4842], ["B", 0.1364, 0.1643, 0.7446], ["O", 0.4128, 0.1808, 0.7792], ["O", 0.2031, 0.8592, 0.7459], ["B", 0.5957, 0.3897, 0.2896], ["O", 0.9395, 0.9412, 0.6385], ["B", 0.7377, 0.9115, 0.3047], ["O", 0.0978, 0.6734, 0.4109], ["O", 0.9278, 0.1009, 0.905], ["B", 0.97, 0.2663, 0.5041], ["O", 0.3636, 0.8118, 0.5645], ["Ta", 0.394, 0.1192, 0.4512], ["O", 0.2908, 0.2653, 0.565], ["O", 0.1206, 0.4202, 0.7524], ["O", 0.7798, 0.0161, 0.4398], ["O", 0.5442, 0.401, 0.8388], ["Ta", 0.724, 0.5135, 0.4542], ["B", 0.8651, 0.126, 0.4647], ["Ta", 0.2472, 0.5682, 0.7171], ["Ta", 0.5735, 0.2577, 0.8193], ["O", 0.5673, 0.9542, 0.8444], ["O", 0.8081, 0.8778, 0.4956], ["Ta", 0.9818, 0.2458, 0.7816], ["O", 0.018, 0.141, 0.7197], ["B", 0.2284, 0.7312, 0.5708], ["O", 0.6568, 0.39, 0.6565], ["O", 0.3305, 0.6786, 0.3745], ["B", 0.7199, 0.2487, 0.7443], ["Ta", 0.9056, 0.0714, 0.6574], ["B", 0.3882, 0.1694, 0.2711], ["O", 0.183, 0.1676, 0.8885], ["O", 0.8866, 0.6621, 0.6261], ["O", 0.829, 0.6821, 0.4777], ["O", 0.2966, 0.1746, 0.2402], ["O", 0.941, 0.4308, 0.6344], ["O", 0.2982, 0.9379, 0.4631], ["O", 0.574, 0.2003, 0.4715], ["O", 0.431, 0.6167, 0.7255], ["O", 0.024, 0.234, 0.6277], ["B", 0.5865, 0.2724, 0.6832], ["B", 0.8128, 0.7672, 0.5169], ["B", 0.2908, 0.1479, 0.5726], ["O", 0.3105, 0.2106, 0.4734], ["O", 0.9965, 0.1721, 0.4825], ["O", 0.5972, 0.7836, 0.7782], ["B", 0.5713, 0.6576, 0.5524], ["O", 0.4998, 0.8298, 0.6311], ["O", 0.4885, 0.8844, 0.4207], ["O", 0.0333, 0.3514, 0.5415], ["B", 0.889, 0.8429, 0.2711], ["H", 0.2111, 0.0913, 0.2424], ["H", 0.8505, 0.6556, 0.2674], ["H", 0.7707, 0.4175, 0.2653], ["H", 0.1291, 0.2268, 0.2561], ["H", 0.4616, 0.9167, 0.8453], ["H", 0.1951, 0.1805, 0.8534], ["H", 0.2112, 0.1043, 0.8979], ["H", 0.0233, 0.1265, 0.9001]]}, "definitions": "The barrier for holes is the channel's valence edge less the insulator's, and that for electrons is the insulator's conduction edge less the channel's. By our own rule, the glass's valence edge passes over one filled level for every 20 anions, which in oxides usually puts it 0.2 to 0.7 eV under the highest, and with nitrogen can put it further. Its conduction edge passes over up to as many empty levels that are spread over fewer than ten atoms.", "run_times": ["r²SCAN and HSE06 on the channel in our DFT code, 2 runs (3 to 12 atoms): 10 to 58 s each on 16 vCPUs (AMD EPYC).", "melt, quench and vibrations of the glass with PET-MAD, 6 runs (116 atoms): 1,143 to 2,749 s each on 4 vCPUs (AMD EPYC, Intel Xeon).", "r²SCAN relaxation of the glass in our DFT code, 6 runs (116 atoms): 215 to 746 s each on 16 vCPUs (AMD EPYC, Intel Xeon).", "levels of the glass in our DFT code, once with HSE06 and twice with dielectric-dependent PBE0, 6 runs (116 atoms): 225 to 488 s each on 16 vCPUs (AMD EPYC, Intel Xeon).", "melt and quench of the film with PET-MAD, 16 runs (145 atoms): 2,550 to 3,404 s each on 4 vCPUs (AMD EPYC).", "relaxation of the sheet on the film with PET-MAD and D3, 16 runs (181 atoms): 403 to 692 s each on 4 vCPUs (AMD EPYC).", "r²SCAN+rVV10 relaxation of the stack in our DFT code, 16 runs (181 atoms): 81 to 337 s each on 16 vCPUs (AMD EPYC, Intel Xeon)."]}